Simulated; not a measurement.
{"formula": "FrRb2F3", "space_group": "Immm", "property": "relaxed structure and formation energy", "method": {"name": "r²SCAN", "program": "dft", "known_error": "On oxides and halides in our tests, it missed measured formation enthalpies by 0.07 eV per atom and volumes by 1% on average."}, "notes": ["A learned potential took the relaxation's first steps, and DFT finished it. No distortion of lower symmetry was looked for, except any that an order of spins or orbitals brings, so the crystal may be unstable against one.", "The values with spin–orbit coupling rest on a further run, with no atom moved. All the others leave it out.", "The hull is built from a list of measured and predicted phases of these elements, in the same method. Most of those were relaxed by a learned potential and then loosely by DFT, which in a few left the potential's cell as it was.", "A label such as F1 counts that element's sites, in the structure's order.", "The formation energy is relative to bcc Fr (a calculated form, as the solid has never been made), bcc Rb and F₂ molecules.", "Our list of phases has no other structure of this formula, so none was compared.", "Nearly all the compounds of Fr from which the hull is built are copies of like elements' compounds, so a missing competing phase is likelier than usual.", "Francium has no stable isotope, so this crystal is radioactive.", "The gap of a halide in r²SCAN is typically 25 to 35% too narrow, by our tests.", "With spin–orbit coupling a gap in r²SCAN is usually too narrow, so it needn't be nearer the real one than the gap without."], "structure": {"cell": {"a": 4.109, "b": 5.852, "c": 12.343}, "sites": [["Fr", "2a", 0, 0, 0], ["Rb", "4i", 0, 0, 0.3335], ["F", "2d", 0.5, 0, 0.5], ["F", "4j", 0.5, 0, 0.1823]], "relaxed_in": "r²SCAN", "before_relaxation": {"source": "a guess, made by putting other elements into another crystal's structure, with its cell estimated from like compounds, by learned potentials and a fit to DFT's volumes", "space_group": "Immm", "cell": {"a": 4.12, "b": 5.846, "c": 12.371}, "sites": [["Fr", "2a", 0, 0, 0], ["Rb", "4i", 0, 0, 0.3332], ["F", "2d", 0.5, 0, 0.5], ["F", "4j", 0.5, 0, 0.1783]]}}, "values": {"formation_energy_eV_per_atom": -2.819, "energy_above_hull_meV_per_atom": 15, "band_gap_eV": 5.58, "gap_is_direct": true, "least_direct_gap_eV": 5.58, "density_g_per_cm3": 5.05, "volume_Å3_per_atom": 24.73, "magnetic_order": "none", "formation_energy_with_spin_orbit_eV_per_atom": -2.82, "band_gap_with_spin_orbit_eV": 5.42, "least_direct_gap_with_spin_orbit_eV": 5.44, "dimensions_of_bonding": 3, "is_polar": false, "nearest_neighbours_Å": {"Rb–F": 2.78, "Fr–F": 2.93}, "neighbours": {"Fr": "6 F (2 at 2.93 and 4 at 3.05 Å) [FrF₆ octahedron, angles 85 to 95°]", "Rb": "6 F (2 at 2.78, 2 at 2.91 and 2 at 2.93 Å) [RbF₆ octahedron, angles 87 to 95°]", "F1": "4 Rb at 2.91 Å and 2 Fr at 2.93 Å", "F2": "4 Rb (2 at 2.78 and 2 at 2.93 Å) and 2 Fr at 3.05 Å"}, "lowest_mixture_of_other_formulas": [{"formula": "RbF", "space_group": "Fm-3m", "share_of_atoms": 0.667, "formation_energy_eV_per_atom": -2.87, "structure_is_from": "the Materials Project"}, {"formula": "FrF", "space_group": "Fm-3m", "share_of_atoms": 0.333, "formation_energy_eV_per_atom": -2.761, "structure_is_by_analogy": true}], "energy_above_that_mixture_meV_per_atom": 15}, "notes_on_the_results": {"notes": ["The relaxed crystal is itself among the listed phases, one built by analogy with a form of CsRb₂F₃.", "No moments survive from a start with parallel spins.", "The band gap is direct, at Γ. The valence bands are as high at the zone-boundary point k = (0, 0, 1), to within 0.01 eV. Here k is in the reciprocal axes of the conventional cell."]}, "run_times": {"relaxation_and_ground_state": ["The learned potential PET-MAD, first guess at the structure, which DFT may not use (6 atoms): 28 s on 4 vCPUs (AMD EPYC).", "r²SCAN single point, 3 runs (6 atoms): from 4 s (48 k-points) to 21 s (64 k-points, spin-polarised) on 4 vCPUs (Intel Xeon), summing to 36 s.", "r²SCAN relaxation (6 atoms, 64 k-points, 6 steps): 38 s on 4 vCPUs (Intel Xeon).", "r²SCAN single point with band energies, 2 runs (6 atoms, 64 k-points): 7 s (bands at 14 k-points) and 12 s (bands at 92 k-points) on 4 vCPUs (Intel Xeon).", "r²SCAN+SOC single point with band energies (6 atoms, 48 k-points, bands at 10 k-points): 18 s on 4 vCPUs (Intel Xeon).", "r²SCAN+SOC single point with band energies (6 atoms, 48 k-points, with a search for the band edges over many further k-points): 47 s on 16 vCPUs (Intel Xeon).", "Together these used 22 vCPU-minutes."]}}